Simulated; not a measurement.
{"formula": "YRuPtGe2", "space_group": "I-4m2", "property": "orbital make-up of the electronic states", "method": {"name": "r²SCAN, with Löwdin's projections of the states", "program": "our DFT code", "known_error": "In our tests on 61 crystals, our DFT code and VASP agreed within 0.05 eV on a centre and 1 point on a share nine times in ten, but another choice of orbitals often changes a share by 10 to 60% of itself, and typically moves a centre by 0.1 eV, or by 0.3 for an early metal's d and 0.7 for a metal's p."}, "notes": ["Our DFT code projects the states on free atoms' orbitals, made orthogonal by Löwdin's method, and our own script averages over energy, so counts and shares are approximate.", "A shell's centre is the mean energy of the middle 80% of its filled states, over all its element's atoms, and its marks are the means around their 10% and 90% points. Its count includes its share of the bonds, so a formally empty shell has one too.", "Energies are from the Fermi level, and states are counted down to −12 eV, or −17 for Y 4d, Ge 4s and Ge 4p. A shell may have gaps between its marks, so its centre is a mean and needn't be a level. Weight in a distant band can pull a mark far out, and the centre too.", "Densities of states are of both spins, and are converged to about 5%, except beside narrow peaks and in dips. Those at the Fermi level are averaged over about 0.1 eV, so beside a steep edge they take in its tail.", "The rest of the states lies in shells that aren't named, such as most elements' outer s, or in no orbital, as between the atoms. Most metals' empty p shells aren't projected on, so their neighbours' counts and shares take in part of that weight.", "The d shell of Y is wide enough to take in part of the neighbours' states, so its weight in the filled states and at the Fermi level can be too high.", "These states are calculated without spin–orbit coupling, which would split Pt 5d."], "structure": {"cell": {"a": 4.133, "c": 10.361}, "sites": [["Y", "2a", 0, 0, 0], ["Ru", "2c", 0, 0.5, 0.25], ["Pt", "2d", 0, 0.5, 0.75], ["Ge", "4e", 0, 0, 0.3795]], "relaxed_in": "r²SCAN", "starting_structure": "a calculated one from the Alexandria database"}, "values": {"filled_shells": {"Y 4d": {"electrons_per_atom": 2.0, "centre_eV": -2.93, "lower_mark_eV": -8.4, "upper_mark_eV": -0.4}, "Ru 4d": {"electrons_per_atom": 7.5, "centre_eV": -2.56, "lower_mark_eV": -5.4, "upper_mark_eV": -1.0}, "Pt 5d": {"electrons_per_atom": 8.9, "centre_eV": -4.49, "lower_mark_eV": -6.3, "upper_mark_eV": -2.3}, "Ge 4s": {"electrons_per_atom": 1.3, "centre_eV": -9.92, "lower_mark_eV": -11.5, "upper_mark_eV": -4.3}, "Ge 4p": {"electrons_per_atom": 2.9, "centre_eV": -4.29, "lower_mark_eV": -7.2, "upper_mark_eV": -1.5}}, "states_at_the_fermi_level_per_eV_per_atom": 0.39, "mean_states_per_eV_per_atom_in_ranges_from_the_fermi_level": {"−1.5 to 0 eV": 0.48, "−0.3 to 0 eV": 0.34, "0 to 0.3 eV": 0.36, "0 to 1.5 eV": 0.52}, "shares_at_the_fermi_level_percent": {"Ru 4d": 30, "Y 4d": 30, "Ge 4p": 19, "Pt 5d": 10, "Ge 4s": 3, "the rest": 8}, "states_at_the_fermi_level_per_eV_per_atom_of_its_element": {"Y 4d": 0.59, "Ru 4d": 0.59, "Pt 5d": 0.19, "Ge 4s": 0.025, "Ge 4p": 0.19}}, "ground_state": {"method": "r²SCAN", "program": "our DFT code", "energy_above_hull_meV_per_atom": 29, "magnetic_order": "none"}, "notes_on_the_results": {"notes": ["Within 1.5 eV of the Fermi level the density of states, per eV and atom and averaged over about 0.1 eV, is highest (0.92) at the lower end of that range. Within 1.5 eV of the Fermi level it is lowest (0.30) at the upper end of that range."]}, "run_times": {"this_property": ["Our DFT code, r²SCAN single point with density of states (5 atoms, 9×9×9 k-mesh, 17×17×17 k-mesh for the density of states): 62 s on 4 vCPUs (AMD EPYC)."]}}